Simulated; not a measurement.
{"formula": "FrLiMgTe2", "space_group": "I-4m2", "property": "spin–orbit splittings at the band edges", "method": {"name": "r²SCAN with spin–orbit coupling", "program": "dft", "known_error": "In our tests on 11 semiconductors with no atom heavier than tellurium, r²SCAN's split-off energies were typically 5% under the measured ones (in Carrier and Wei, arXiv:cond-mat/0403409), while its gaps are usually too narrow, and its spin splittings have had only one test against measurement (Sakano et al., arXiv:1205.3005)."}, "notes": ["The bands, and so the gap, were made self-consistent with spin–orbit coupling, with no atom moved.", "Coordinates of k are in the reciprocal axes of the conventional cell.", "The remaining notes are on the crystal's structure and ground state.", "Nearly all the compounds of Fr from which the hull is built are copies of like elements' compounds, so a missing competing phase is likelier than usual.", "The gap in r²SCAN+rVV10 is typically 20 to 30% too narrow, by our tests.", "With spin–orbit coupling a gap in r²SCAN+rVV10 is usually too narrow, so it needn't be nearer the real one than the gap without."], "structure": {"cell": {"a": 4.639, "c": 15.756}, "sites": [["Fr", "2a", 0, 0, 0], ["Li", "2c", 0, 0.5, 0.25], ["Mg", "2d", 0, 0.5, 0.75], ["Te", "4e", 0, 0, 0.3508]], "relaxed_in": "r²SCAN+rVV10", "starting_structure": "a guess, made by putting other elements into another crystal's structure, with its cell estimated from like compounds, by learned potentials and a fit to DFT's volumes"}, "values": {"r²SCAN_gap_without_the_coupling_eV": 2.94, "r²SCAN_gap_with_the_coupling_eV": 2.66, "valence_top_at": "near k = (0.03, 0.03, 0)", "conduction_bottom_at": "zone-boundary point k = (0, 0, 1)", "valence_spin_splitting_meV": 28, "valence_spin_splitting_coefficient_α_eV_Å": "under 0.05", "conduction_spin_splitting_meV": 0, "conduction_spin_splitting_coefficient_α_eV_Å": "under 0.05"}, "ground_state": {"method": "r²SCAN+rVV10", "program": "dft", "energy_above_hull_meV_per_atom": 0, "magnetic_order": "none"}, "notes_on_the_results": {"notes": ["Without the coupling, neither edge is a threefold level that lies clear of the other bands, so no split-off energy is given.", "Spins at the valence edge: the band's two branches lie 28 meV apart. The edge lies 0.050 Å⁻¹ from Γ, where time reversal makes them meet, and 3.2 meV higher than the band there. Near Γ they have no splitting that is linear in k, or one with a coefficient under 0.05 eV Å. The fit gives about 0.042, which is too small to be resolved here.", "Spins at the conduction edge: the band's two branches lie within 1 meV of each other. Near the zone-boundary point k = (0, 0, 1) they have no splitting that is linear in k, or one with a coefficient under 0.05 eV Å. The fit gives about 0.007, which is too small to be resolved here."]}, "run_times": {"this_property": ["r²SCAN single point, 2 runs (5 atoms): 6 s (75 k-points) and 10 s (243 k-points) on 4 vCPUs (Intel Xeon).", "r²SCAN single point with band energies, 2 runs (5 atoms, 75 k-points): 10 s (bands at 13 k-points) and 14 s (bands at 55 k-points) on 4 vCPUs (Intel Xeon).", "r²SCAN+SOC single point with band energies (5 atoms, 75 k-points, with a search for the band edges over many further k-points): 48 s on 16 vCPUs (Intel Xeon).", "Together these used 15 vCPU-minutes."]}}